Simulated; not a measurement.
{"formula": "In2O3", "space_group": "P6_3/mmc", "property": "spin–orbit splittings at the band edges", "method": {"name": "r²SCAN with spin–orbit coupling", "program": "dft", "known_error": "In our tests on 11 semiconductors with no atom heavier than tellurium, r²SCAN's split-off energies were typically 5% under the measured ones (in Carrier and Wei, arXiv:cond-mat/0403409), while its gaps are usually too narrow, and its spin splittings have had only one test against measurement (Sakano et al., arXiv:1205.3005)."}, "notes": ["The bands, and so the gap, were made self-consistent with spin–orbit coupling, with no atom moved.", "The crystal has an inversion, which with time reversal keeps every level twofold, so no band's spins are split.", "Coordinates of k are in the reciprocal axes of the conventional cell.", "The remaining notes are on the crystal's structure and ground state.", "The gap of an oxide of Zn, Cd, In or tetravalent Sn in r²SCAN is often half the real one."], "caution": "The crystal's structure or ground state is in some doubt; see the notes after the results.", "structure": {"cell": {"a": 3.517, "c": 12.527}, "sites": [["In", "2a", 0, 0, 0], ["In", "2c", "1/3", "2/3", 0.25], ["O", "2b", 0, 0, 0.25], ["O", "4f", "1/3", "2/3", 0.0777]], "relaxed_in": "r²SCAN", "starting_structure": "a calculated one from the Alexandria database"}, "values": {"r²SCAN_gap_without_the_coupling_eV": 1.25, "r²SCAN_gap_with_the_coupling_eV": 1.25, "valence_top_at": "near k = (0.31, 0.31, 0)", "conduction_bottom_at": "Γ", "valence_spin_splitting_meV": 0, "valence_spin_splitting_coefficient_α_eV_Å": 0, "conduction_spin_splitting_meV": 0, "conduction_spin_splitting_coefficient_α_eV_Å": 0}, "measured": ["Measured on In2O3 (cubic, Ia-3): band gap 2.8 eV.", "Measured on In2O3 (Ia-3): band gap 2.7 eV (300 K, indirect).", "Measured on In2O3 (bixbyite): optical gap 3.7 eV (onset of strong direct absorption, not the fundamental gap, optical absorption)."], "ground_state": {"method": "r²SCAN", "program": "dft", "energy_above_hull_meV_per_atom": 95, "magnetic_order": "none"}, "notes_on_the_results": {"notes": ["Without the coupling, neither edge is a threefold level that lies clear of the other bands, so no split-off energy is given.", "The remaining notes are on the crystal's structure and ground state.", "The crystal lies 95 meV per atom above another structure of this formula, a measured one (COD 2310009) in space group Ia-3."]}, "run_times": {"this_property": ["r²SCAN+SOC single point with band energies (10 atoms, 98 k-points, with a search for the band edges over many further k-points): 7 s on 16 vCPUs (AMD EPYC)."]}}